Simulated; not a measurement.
{"material": "amorphous Ti₀.₉Ca₀.₁O₁.₉ on GaN", "family": "amorphous insulators on GaN and silicon carbide", "design": {"channel": "GaN", "host": "Ti", "guest": "Ca", "share": 0.1, "nitrogen": 0}, "what": "one periodic stack of amorphous Ti₀.₉Ca₀.₁O₁.₉ and GaN(0001), with two interfaces", "formula": "Ca4Ga120Ti34H18N120O81", "method": "Quenched from the melt with the learned potential PET-MAD, and partly relaxed in r²SCAN with the channel's inner planes held. The barriers use this stack's line-up, HSE06 edges for the channel, and dielectric-dependent PBE0 edges for the vibrating glass. The channel is two mirrored halves, whose backs are capped with hydrogen and face each other across a gap.", "check_against_measurements": {"summary": "Barriers for holes were compared with 18 photoemission values from three groups, mostly of simple oxides on GaN. A change of insulator within one group's values was 0.63 eV off, against 1.03 eV for predicting no change, but among the metal oxides alone it was hardly better than predicting no change. Barriers for electrons failed the same check (1.6 eV off, no better than no change), and oxynitrides, the interface's own dipole and the other properties are unchecked.", "properties": {"barrier for holes": {"bar": "missed, with an error in a change of 0.63 eV, where 0.5 was allowed and predicting no change gives 1.03", "least_change_taken_as_resolved": "0.65 eV"}}, "failed": {"barrier for electrons": "an error in a change of 1.63 eV, against a bar of 0.50 and 1.60 for predicting no change"}}, "known_limit": "Against 12 measured cases on GaN and SiC, ten of this method's conduction edges were within about 0.8 eV, as often high as low. MgO's was about 3 eV too low, and that of an oxide of Al and Ti 1.5 eV too high. So a change in the barrier for electrons between insulators was no better than predicting none.", "caveats": ["By our own rule, a cell is partly crystallised if its cations' strongest Bragg peak is over half a perfect crystal's. Glassy ones have 0.15 to 0.4 of it, and some lie between.", "The hybrid's gaps of these glasses can miss those of real films by about 2 eV either way. Silica's is 9.9 eV against a measured 8.9 (Afanas'ev and Stesmans, 2000), and MgO's barriers on GaN are 2.3 eV for holes and 0.1 for electrons, against a measured 1.2 and 2.8 (Supardan and colleagues, 2019)."], "against_photoemission": "This very pair wasn't compared. In the check's TiO₂ on GaN, the insulator's conduction edge over the channel's valence edge is 0.53 eV above one group's measured value, and the barrier for holes is 0.34 eV above one group's measured value. This design may miss by another amount.", "quench_ps": 13.8, "partly_crystallised": false, "strongest_bragg_peak_of_the_cations": 0.21, "barriers_ev": {"electrons": 0.701, "holes": 0.712}, "r2scan_gap_at_one_k_point_ev": 2.363, "largest_force_left_ev_angstrom": 0.111, "structure_from_learned_potential": {"lattice_angstrom": [[9.567, 5.524, 0.0], [-9.567, 5.524, 0.0], [0.0, 0.0, 45.127]], "sites_fractional": [["Ga", 0.9947, 0.4977, 0.6213], ["Ga", 0.1631, 0.8335, 0.6174], ["Ga", 0.994, 0.9944, 0.6226], ["Ga", 0.1608, 0.3372, 0.6188], ["Ga", 0.3271, 0.6686, 0.6213], ["Ga", 0.3327, 0.1726, 0.6232], ["Ga", 0.4916, 0.5033, 0.6238], ["Ga", 0.6612, 0.8317, 0.6218], ["Ga", 0.4943, 0.003, 0.622], ["Ga", 0.6638, 0.3344, 0.622], ["Ga", 0.8338, 0.6664, 0.6213], ["Ga", 0.8364, 0.1661, 0.6242], ["N", 0.1604, 0.6628, 0.6065], ["N", 0.3303, 0.0068, 0.6067], ["N", 0.1615, 0.1656, 0.6091], ["N", 0.3299, 0.5039, 0.6064], ["N", 0.4962, 0.8366, 0.6075], ["N", 0.498, 0.3387, 0.6083], ["N", 0.664, 0.6646, 0.6088], ["N", 0.8291, 0.9982, 0.6085], ["N", 0.6677, 0.1669, 0.6098], ["N", 0.8291, 0.4984, 0.6069], ["N", 0.9954, 0.833, 0.606], ["N", 0.9921, 0.331, 0.6062], ["Ga", 0.166, 0.6651, 0.5636], ["Ga", 0.3338, 0.0019, 0.5638], ["Ga", 0.1662, 0.1657, 0.5648], ["Ga", 0.3339, 0.5011, 0.5638], ["Ga", 0.4996, 0.834, 0.5644], ["Ga", 0.4998, 0.3345, 0.5649], ["Ga", 0.6661, 0.6658, 0.5649], ["Ga", 0.8328, 0.0001, 0.5649], ["Ga", 0.6676, 0.1668, 0.5653], ["Ga", 0.8329, 0.4997, 0.5641], ["Ga", 0.9987, 0.8333, 0.5635], ["Ga", 0.9982, 0.3327, 0.5637], ["N", 0.0, 0.5, 0.55], ["N", 0.1667, 0.8333, 0.55], ["N", 0.0, 0.0, 0.55], ["N", 0.1667, 0.3333, 0.55], ["N", 0.3333, 0.6667, 0.55], ["N", 0.3333, 0.1667, 0.55], ["N", 0.5, 0.5, 0.55], ["N", 0.6667, 0.8333, 0.55], ["N", 0.5, 0.0, 0.55], ["N", 0.6667, 0.3333, 0.55], ["N", 0.8333, 0.6667, 0.55], ["N", 0.8333, 0.1667, 0.55], ["Ga", 0.0, 0.5, 0.5066], ["Ga", 0.1667, 0.8333, 0.5066], ["Ga", 0.0, 0.0, 0.5066], ["Ga", 0.1667, 0.3333, 0.5066], ["Ga", 0.3333, 0.6667, 0.5066], ["Ga", 0.3333, 0.1667, 0.5066], ["Ga", 0.5, 0.5, 0.5066], ["Ga", 0.6667, 0.8333, 0.5066], ["Ga", 0.5, 0.0, 0.5066], ["Ga", 0.6667, 0.3333, 0.5066], ["Ga", 0.8333, 0.6667, 0.5066], ["Ga", 0.8333, 0.1667, 0.5066], ["N", 0.1667, 0.6667, 0.4925], ["N", 0.3333, 1.0, 0.4925], ["N", 0.1667, 0.1667, 0.4925], ["N", 0.3333, 0.5, 0.4925], ["N", 0.5, 0.8333, 0.4925], ["N", 0.5, 0.3333, 0.4925], ["N", 0.6667, 0.6667, 0.4925], ["N", 0.8333, 1.0, 0.4925], ["N", 0.6667, 0.1667, 0.4925], ["N", 0.8333, 0.5, 0.4925], ["N", 0.0, 0.8333, 0.4925], ["N", 1.0, 0.3333, 0.4925], ["Ga", 0.1667, 0.6667, 0.4491], ["Ga", 0.3333, 1.0, 0.4491], ["Ga", 0.1667, 0.1667, 0.4491], ["Ga", 0.3333, 0.5, 0.4491], ["Ga", 0.5, 0.8333, 0.4491], ["Ga", 0.5, 0.3333, 0.4491], ["Ga", 0.6667, 0.6667, 0.4491], ["Ga", 0.8333, 1.0, 0.4491], ["Ga", 0.6667, 0.1667, 0.4491], ["Ga", 0.8333, 0.5, 0.4491], ["Ga", 0.0, 0.8333, 0.4491], ["Ga", 1.0, 0.3333, 0.4491], ["N", 0.0, 0.5, 0.4349], ["N", 0.1667, 0.8333, 0.4349], ["N", 0.0, 0.0, 0.4349], ["N", 0.1667, 0.3333, 0.4349], ["N", 0.3333, 0.6667, 0.4349], ["N", 0.3333, 0.1667, 0.4349], ["N", 0.5, 0.5, 0.4349], ["N", 0.6667, 0.8333, 0.4349], ["N", 0.5, 0.0, 0.4349], ["N", 0.6667, 0.3333, 0.4349], ["N", 0.8333, 0.6667, 0.4349], ["N", 0.8333, 0.1667, 0.4349], ["Ga", 0.0, 0.5, 0.3915], ["Ga", 0.1667, 0.8333, 0.3915], ["Ga", 0.0, 0.0, 0.3915], ["Ga", 0.1667, 0.3333, 0.3915], ["Ga", 0.3333, 0.6667, 0.3915], ["Ga", 0.3333, 0.1667, 0.3915], ["Ga", 0.5, 0.5, 0.3915], ["Ga", 0.6667, 0.8333, 0.3915], ["Ga", 0.5, 0.0, 0.3915], ["Ga", 0.6667, 0.3333, 0.3915], ["Ga", 0.8333, 0.6667, 0.3915], ["Ga", 0.8333, 0.1667, 0.3915], ["N", 0.1667, 0.6667, 0.3774], ["N", 0.3333, 1.0, 0.3774], ["N", 0.1667, 0.1667, 0.3774], ["N", 0.3333, 0.5, 0.3774], ["N", 0.5, 0.8333, 0.3774], ["N", 0.5, 0.3333, 0.3774], ["N", 0.6667, 0.6667, 0.3774], ["N", 0.8333, 1.0, 0.3774], ["N", 0.6667, 0.1667, 0.3774], ["N", 0.8333, 0.5, 0.3774], ["N", 0.0, 0.8333, 0.3774], ["N", 1.0, 0.3333, 0.3774], ["H", 0.3333, 1.0, 0.3548], ["H", 0.1667, 0.1667, 0.3548], ["H", 0.3333, 0.5, 0.3548], ["H", 0.5, 0.8333, 0.3548], ["H", 0.6667, 0.6667, 0.3548], ["H", 0.6667, 0.1667, 0.3548], ["H", 0.8333, 0.5, 0.3548], ["H", 0.0, 0.8333, 0.3548], ["H", 1.0, 0.3333, 0.3548], ["Ga", 0.9967, 0.5046, 0.0025], ["Ga", 0.1635, 0.8323, 0.0005], ["Ga", 0.004, 0.0004, 0.9987], ["Ga", 0.1574, 0.3287, 0.9979], ["Ga", 0.3337, 0.6657, 0.9991], ["Ga", 0.3319, 0.1685, 0.0034], ["Ga", 0.4963, 0.5013, 0.9998], ["Ga", 0.6627, 0.8336, 0.9995], ["Ga", 0.4916, 0.9975, 0.0004], ["Ga", 0.6604, 0.3342, 0.9999], ["Ga", 0.829, 0.6662, 0.9985], ["Ga", 0.8199, 0.1568, 0.0022], ["N", 0.1681, 0.6672, 0.0143], ["N", 0.3276, 0.9977, 0.0153], ["N", 0.1634, 0.1691, 0.0143], ["N", 0.3253, 0.4945, 0.0129], ["N", 0.4965, 0.8329, 0.0145], ["N", 0.4989, 0.3386, 0.0155], ["N", 0.664, 0.6686, 0.0139], ["N", 0.8337, 0.9968, 0.0134], ["N", 0.6581, 0.1663, 0.0145], ["N", 0.828, 0.5004, 0.0144], ["N", 0.995, 0.8304, 0.0138], ["N", 0.9911, 0.3297, 0.0136], ["Ga", 0.1679, 0.6674, 0.0576], ["Ga", 0.3328, 0.9992, 0.058], ["Ga", 0.1657, 0.1673, 0.0575], ["Ga", 0.3322, 0.4989, 0.0568], ["Ga", 0.4996, 0.8331, 0.0575], ["Ga", 0.5007, 0.3349, 0.0581], ["Ga", 0.6667, 0.667, 0.0571], ["Ga", 0.8337, 0.9988, 0.0573], ["Ga", 0.6651, 0.167, 0.0577], ["Ga", 0.8321, 0.5003, 0.0576], ["Ga", 0.999, 0.8327, 0.0571], ["Ga", 0.9995, 0.3328, 0.0573], ["N", 0.0, 0.5, 0.0717], ["N", 0.1667, 0.8333, 0.0717], ["N", 0.0, 0.0, 0.0717], ["N", 0.1667, 0.3333, 0.0717], ["N", 0.3333, 0.6667, 0.0717], ["N", 0.3333, 0.1667, 0.0717], ["N", 0.5, 0.5, 0.0717], ["N", 0.6667, 0.8333, 0.0717], ["N", 0.5, 0.0, 0.0717], ["N", 0.6667, 0.3333, 0.0717], ["N", 0.8333, 0.6667, 0.0717], ["N", 0.8333, 0.1667, 0.0717], ["Ga", 0.0, 0.5, 0.1151], ["Ga", 0.1667, 0.8333, 0.1151], ["Ga", 0.0, 0.0, 0.1151], ["Ga", 0.1667, 0.3333, 0.1151], ["Ga", 0.3333, 0.6667, 0.1151], ["Ga", 0.3333, 0.1667, 0.1151], ["Ga", 0.5, 0.5, 0.1151], ["Ga", 0.6667, 0.8333, 0.1151], ["Ga", 0.5, 0.0, 0.1151], ["Ga", 0.6667, 0.3333, 0.1151], ["Ga", 0.8333, 0.6667, 0.1151], ["Ga", 0.8333, 0.1667, 0.1151], ["N", 0.1667, 0.6667, 0.1293], ["N", 0.3333, 1.0, 0.1293], ["N", 0.1667, 0.1667, 0.1293], ["N", 0.3333, 0.5, 0.1293], ["N", 0.5, 0.8333, 0.1293], ["N", 0.5, 0.3333, 0.1293], ["N", 0.6667, 0.6667, 0.1293], ["N", 0.8333, 1.0, 0.1293], ["N", 0.6667, 0.1667, 0.1293], ["N", 0.8333, 0.5, 0.1293], ["N", 0.0, 0.8333, 0.1293], ["N", 1.0, 0.3333, 0.1293], ["Ga", 0.1667, 0.6667, 0.1727], ["Ga", 0.3333, 1.0, 0.1727], ["Ga", 0.1667, 0.1667, 0.1727], ["Ga", 0.3333, 0.5, 0.1727], ["Ga", 0.5, 0.8333, 0.1727], ["Ga", 0.5, 0.3333, 0.1727], ["Ga", 0.6667, 0.6667, 0.1727], ["Ga", 0.8333, 1.0, 0.1727], ["Ga", 0.6667, 0.1667, 0.1727], ["Ga", 0.8333, 0.5, 0.1727], ["Ga", 0.0, 0.8333, 0.1727], ["Ga", 1.0, 0.3333, 0.1727], ["N", 0.0, 0.5, 0.1868], ["N", 0.1667, 0.8333, 0.1868], ["N", 0.0, 0.0, 0.1868], ["N", 0.1667, 0.3333, 0.1868], ["N", 0.3333, 0.6667, 0.1868], ["N", 0.3333, 0.1667, 0.1868], ["N", 0.5, 0.5, 0.1868], ["N", 0.6667, 0.8333, 0.1868], ["N", 0.5, 0.0, 0.1868], ["N", 0.6667, 0.3333, 0.1868], ["N", 0.8333, 0.6667, 0.1868], ["N", 0.8333, 0.1667, 0.1868], ["Ga", 0.0, 0.5, 0.2302], ["Ga", 0.1667, 0.8333, 0.2302], ["Ga", 0.0, 0.0, 0.2302], ["Ga", 0.1667, 0.3333, 0.2302], ["Ga", 0.3333, 0.6667, 0.2302], ["Ga", 0.3333, 0.1667, 0.2302], ["Ga", 0.5, 0.5, 0.2302], ["Ga", 0.6667, 0.8333, 0.2302], ["Ga", 0.5, 0.0, 0.2302], ["Ga", 0.6667, 0.3333, 0.2302], ["Ga", 0.8333, 0.6667, 0.2302], ["Ga", 0.8333, 0.1667, 0.2302], ["N", 0.1667, 0.6667, 0.2444], ["N", 0.3333, 1.0, 0.2444], ["N", 0.1667, 0.1667, 0.2444], ["N", 0.3333, 0.5, 0.2444], ["N", 0.5, 0.8333, 0.2444], ["N", 0.5, 0.3333, 0.2444], ["N", 0.6667, 0.6667, 0.2444], ["N", 0.8333, 1.0, 0.2444], ["N", 0.6667, 0.1667, 0.2444], ["N", 0.8333, 0.5, 0.2444], ["N", 0.0, 0.8333, 0.2444], ["N", 1.0, 0.3333, 0.2444], ["H", 0.3333, 1.0, 0.267], ["H", 0.1667, 0.1667, 0.267], ["H", 0.3333, 0.5, 0.267], ["H", 0.5, 0.8333, 0.267], ["H", 0.6667, 0.6667, 0.267], ["H", 0.6667, 0.1667, 0.267], ["H", 0.8333, 0.5, 0.267], ["H", 0.0, 0.8333, 0.267], ["H", 1.0, 0.3333, 0.267], ["O", 0.6619, 0.3469, 0.6632], ["O", 0.7444, 0.3823, 0.7624], ["O", 0.4672, 0.8473, 0.7064], ["Ti", 0.4821, 0.6937, 0.6826], ["O", 0.1542, 0.8177, 0.9598], ["O", 0.8127, 0.7086, 0.863], ["Ti", 0.9315, 0.0309, 0.6961], ["Ti", 0.656, 0.4992, 0.9389], ["O", 0.8665, 0.3807, 0.7083], ["Ti", 0.3337, 0.868, 0.6827], ["O", 0.5245, 0.4506, 0.7717], ["O", 0.3128, 0.4467, 0.8443], ["Ti", 0.9491, 0.323, 0.9499], ["Ti", 0.9127, 0.7587, 0.7469], ["O", 0.6409, 0.8468, 0.9588], ["O", 0.4909, 0.1876, 0.7868], ["O", 0.1209, 0.1756, 0.6945], ["Ti", 0.029, 0.4717, 0.8414], ["Ti", 0.3914, 0.0581, 0.7575], ["Ti", 0.895, 0.1426, 0.8331], ["O", 0.1934, 0.4353, 0.7109], ["O", 0.9442, 0.6941, 0.7826], ["O", 0.9463, 0.6623, 0.7129], ["Ca", 0.3882, 0.7319, 0.7932], ["O", 0.2821, 0.0344, 0.9169], ["Ti", 0.8439, 0.7216, 0.9018], ["O", 0.0427, 0.7396, 0.9056], ["O", 0.1008, 0.486, 0.8753], ["O", 0.9663, 0.9443, 0.6626], ["O", 0.665, 0.6866, 0.9131], ["O", 0.7579, 0.9538, 0.7142], ["Ti", 0.2316, 0.3643, 0.8088], ["O", 0.9619, 0.4636, 0.6617], ["Ti", 0.8885, 0.7153, 0.8186], ["O", 0.3331, 0.7057, 0.6622], ["O", 0.6148, 0.8463, 0.7705], ["O", 0.2216, 0.213, 0.8814], ["O", 0.7325, 0.4893, 0.8203], ["O", 0.9565, 0.226, 0.7231], ["O", 0.1634, 0.8241, 0.6575], ["O", 0.6327, 0.8036, 0.6619], ["O", 0.7986, 0.1475, 0.9604], ["O", 0.4916, 0.9974, 0.9595], ["O", 0.9621, 0.9115, 0.9082], ["Ti", 0.768, 0.9037, 0.7941], ["Ti", 0.4477, 0.1756, 0.932], ["Ti", 0.2695, 0.3375, 0.6852], ["O", 0.9984, 0.3936, 0.7653], ["O", 0.4654, 0.1477, 0.7196], ["O", 0.4155, 0.9146, 0.7624], ["Ti", 0.0, 0.3347, 0.6862], ["O", 0.925, 0.0945, 0.7962], ["Ca", 0.1781, 0.6575, 0.9307], ["O", 0.9164, 0.3157, 0.9113], ["O", 0.3522, 0.6574, 0.9582], ["O", 0.9963, 0.4978, 0.9614], ["O", 0.205, 0.618, 0.8278], ["O", 0.7648, 0.5181, 0.9038], ["O", 0.0553, 0.0103, 0.9593], ["O", 0.4547, 0.0174, 0.6614], ["Ti", 0.619, 0.9919, 0.9345], ["Ti", 0.0876, 0.0489, 0.7851], ["O", 0.519, 0.5349, 0.9588], ["O", 0.4425, 0.5191, 0.6633], ["Ti", 0.6981, 0.4681, 0.862], ["O", 0.4036, 0.3555, 0.7139], ["O", 0.3654, 0.1806, 0.9644], ["O", 0.7544, 0.0534, 0.8965], ["O", 0.3571, 0.2331, 0.6634], ["Ca", 0.6654, 0.8351, 0.8694], ["O", 0.4992, 0.6336, 0.7201], ["Ti", 0.6204, 0.3733, 0.7883], ["O", 0.8879, 0.1682, 0.6652], ["Ti", 0.1353, 0.0663, 0.8517], ["O", 0.1916, 0.939, 0.8603], ["O", 0.6574, 0.4561, 0.7085], ["O", 0.2117, 0.1783, 0.8194], ["O", 0.7353, 0.672, 0.7435], ["O", 0.5318, 0.4538, 0.8606], ["O", 0.1008, 0.3046, 0.9568], ["Ti", 0.1317, 0.3654, 0.7491], ["O", 0.657, 0.2942, 0.8678], ["O", 0.9827, 0.9101, 0.7153], ["O", 0.4723, 0.3418, 0.9142], ["O", 0.2728, 0.4926, 0.7785], ["O", 0.9722, 0.0769, 0.8599], ["Ti", 0.5066, 0.6843, 0.9349], ["O", 0.6439, 0.3495, 0.9588], ["Ti", 0.1313, 0.7603, 0.8697], ["Ti", 0.8341, 0.2964, 0.7448], ["O", 0.2751, 0.746, 0.8837], ["O", 0.1593, 0.2351, 0.7688], ["O", 0.5201, 0.8327, 0.9119], ["O", 0.6018, 0.1467, 0.9158], ["O", 0.9186, 0.9155, 0.7673], ["Ti", 0.0386, 0.8195, 0.6873], ["O", 0.156, 0.3761, 0.6582], ["O", 0.2112, 0.8801, 0.7082], ["O", 0.7246, 0.9786, 0.8286], ["O", 0.8712, 0.6576, 0.6614], ["O", 0.857, 0.2746, 0.8505], ["Ti", 0.6092, 0.9361, 0.7358], ["O", 0.8071, 0.6432, 0.9576], ["O", 0.4686, 0.7372, 0.8427], ["O", 0.3755, 0.5468, 0.8992], ["O", 0.6873, 0.1157, 0.7466], ["O", 0.2067, 0.0065, 0.7675], ["O", 0.0185, 0.9171, 0.8204], ["Ca", 0.0038, 0.1319, 0.9106], ["Ti", 0.3787, 0.3912, 0.8838], ["Ti", 0.1136, 0.9215, 0.9338], ["O", 0.9808, 0.6235, 0.8452], ["Ti", 0.3165, 0.6187, 0.8609], ["O", 0.0622, 0.3328, 0.8203], ["Ti", 0.8226, 0.5004, 0.6855], ["Ti", 0.7538, 0.2179, 0.8887], ["O", 0.7406, 0.7432, 0.8104], ["Ti", 0.5017, 0.2783, 0.6927], ["Ti", 0.5604, 0.5215, 0.7339]]}, "structure_after_r2scan": {"lattice_angstrom": [[9.567, 5.524, 0.0], [-9.567, 5.524, 0.0], [0.0, 0.0, 45.127]], "sites_fractional": [["Ga", 0.9989, 0.499, 0.6206], ["Ga", 0.1682, 0.8356, 0.6189], ["Ga", 0.9972, 0.0017, 0.6227], ["Ga", 0.1646, 0.3344, 0.6205], ["Ga", 0.3323, 0.6695, 0.6216], ["Ga", 0.3376, 0.1718, 0.6236], ["Ga", 0.4959, 0.5014, 0.6236], ["Ga", 0.6657, 0.8311, 0.6219], ["Ga", 0.4995, 0.0036, 0.6216], ["Ga", 0.6669, 0.3352, 0.6209], ["Ga", 0.8388, 0.6672, 0.6231], ["Ga", 0.8305, 0.1653, 0.6192], ["N", 0.1655, 0.6656, 0.6068], ["N", 0.3344, 0.0063, 0.6071], ["N", 0.1678, 0.1667, 0.6087], ["N", 0.3314, 0.5026, 0.6074], ["N", 0.5006, 0.8362, 0.6076], ["N", 0.5004, 0.3378, 0.608], ["N", 0.6687, 0.6636, 0.6089], ["N", 0.8305, 0.9975, 0.6072], ["N", 0.6647, 0.168, 0.607], ["N", 0.8337, 0.5008, 0.6069], ["N", 0.9997, 0.8363, 0.6079], ["N", 0.9988, 0.3328, 0.6062], ["Ga", 0.1667, 0.6659, 0.5639], ["Ga", 0.3341, 0.002, 0.5642], ["Ga", 0.1672, 0.1662, 0.5649], ["Ga", 0.3334, 0.5006, 0.5644], ["Ga", 0.5003, 0.834, 0.5645], ["Ga", 0.4998, 0.3342, 0.5647], ["Ga", 0.667, 0.6655, 0.5651], ["Ga", 0.8329, 0.999, 0.5642], ["Ga", 0.666, 0.1668, 0.564], ["Ga", 0.8333, 0.5004, 0.5641], ["Ga", 0.9991, 0.8335, 0.5645], ["Ga", 0.0003, 0.3337, 0.5636], ["N", 0.0, 0.5, 0.55], ["N", 0.1667, 0.8333, 0.55], ["N", 0.0, 0.0, 0.55], ["N", 0.1667, 0.3333, 0.55], ["N", 0.3333, 0.6667, 0.55], ["N", 0.3333, 0.1667, 0.55], ["N", 0.5, 0.5, 0.55], ["N", 0.6667, 0.8333, 0.55], ["N", 0.5, 0.0, 0.55], ["N", 0.6667, 0.3333, 0.55], ["N", 0.8333, 0.6667, 0.55], ["N", 0.8333, 0.1667, 0.55], ["Ga", 0.0, 0.5, 0.5066], ["Ga", 0.1667, 0.8333, 0.5066], ["Ga", 0.0, 0.0, 0.5066], ["Ga", 0.1667, 0.3333, 0.5066], ["Ga", 0.3333, 0.6667, 0.5066], ["Ga", 0.3333, 0.1667, 0.5066], ["Ga", 0.5, 0.5, 0.5066], ["Ga", 0.6667, 0.8333, 0.5066], ["Ga", 0.5, 0.0, 0.5066], ["Ga", 0.6667, 0.3333, 0.5066], ["Ga", 0.8333, 0.6667, 0.5066], ["Ga", 0.8333, 0.1667, 0.5066], ["N", 0.1667, 0.6667, 0.4925], ["N", 0.3333, 1.0, 0.4925], ["N", 0.1667, 0.1667, 0.4925], ["N", 0.3333, 0.5, 0.4925], ["N", 0.5, 0.8333, 0.4925], ["N", 0.5, 0.3333, 0.4925], ["N", 0.6667, 0.6667, 0.4925], ["N", 0.8333, 1.0, 0.4925], ["N", 0.6667, 0.1667, 0.4925], ["N", 0.8333, 0.5, 0.4925], ["N", 0.0, 0.8333, 0.4925], ["N", 1.0, 0.3333, 0.4925], ["Ga", 0.1667, 0.6667, 0.4491], ["Ga", 0.3333, 1.0, 0.4491], ["Ga", 0.1667, 0.1667, 0.4491], ["Ga", 0.3333, 0.5, 0.4491], ["Ga", 0.5, 0.8333, 0.4491], ["Ga", 0.5, 0.3333, 0.4491], ["Ga", 0.6667, 0.6667, 0.4491], ["Ga", 0.8333, 1.0, 0.4491], ["Ga", 0.6667, 0.1667, 0.4491], ["Ga", 0.8333, 0.5, 0.4491], ["Ga", 0.0, 0.8333, 0.4491], ["Ga", 1.0, 0.3333, 0.4491], ["N", 0.0, 0.5, 0.4349], ["N", 0.1667, 0.8333, 0.4349], ["N", 0.0, 0.0, 0.4349], ["N", 0.1667, 0.3333, 0.4349], ["N", 0.3333, 0.6667, 0.4349], ["N", 0.3333, 0.1667, 0.4349], ["N", 0.5, 0.5, 0.4349], ["N", 0.6667, 0.8333, 0.4349], ["N", 0.5, 0.0, 0.4349], ["N", 0.6667, 0.3333, 0.4349], ["N", 0.8333, 0.6667, 0.4349], ["N", 0.8333, 0.1667, 0.4349], ["Ga", 0.0, 0.5, 0.3915], ["Ga", 0.1667, 0.8333, 0.3915], ["Ga", 0.0, 0.0, 0.3915], ["Ga", 0.1667, 0.3333, 0.3915], ["Ga", 0.3333, 0.6667, 0.3915], ["Ga", 0.3333, 0.1667, 0.3915], ["Ga", 0.5, 0.5, 0.3915], ["Ga", 0.6667, 0.8333, 0.3915], ["Ga", 0.5, 0.0, 0.3915], ["Ga", 0.6667, 0.3333, 0.3915], ["Ga", 0.8333, 0.6667, 0.3915], ["Ga", 0.8333, 0.1667, 0.3915], ["N", 0.1667, 0.6667, 0.3774], ["N", 0.3333, 1.0, 0.3774], ["N", 0.1667, 0.1667, 0.3774], ["N", 0.3333, 0.5, 0.3774], ["N", 0.5, 0.8333, 0.3774], ["N", 0.5, 0.3333, 0.3774], ["N", 0.6667, 0.6667, 0.3774], ["N", 0.8333, 1.0, 0.3774], ["N", 0.6667, 0.1667, 0.3774], ["N", 0.8333, 0.5, 0.3774], ["N", 0.0, 0.8333, 0.3774], ["N", 1.0, 0.3333, 0.3774], ["H", 0.3333, 1.0, 0.3548], ["H", 0.1667, 0.1667, 0.3548], ["H", 0.3333, 0.5, 0.3548], ["H", 0.5, 0.8333, 0.3548], ["H", 0.6667, 0.6667, 0.3548], ["H", 0.6667, 0.1667, 0.3548], ["H", 0.8333, 0.5, 0.3548], ["H", 0.0, 0.8333, 0.3548], ["H", 1.0, 0.3333, 0.3548], ["Ga", 0.0014, 0.5038, 0.0028], ["Ga", 0.1681, 0.8309, 0.0014], ["Ga", 0.0095, 0.9996, 0.9985], ["Ga", 0.1625, 0.3282, 0.9981], ["Ga", 0.3401, 0.6653, 0.9992], ["Ga", 0.3364, 0.168, 0.0031], ["Ga", 0.502, 0.5006, 0.9995], ["Ga", 0.668, 0.8342, 0.9996], ["Ga", 0.4969, 0.9986, 0.9994], ["Ga", 0.6661, 0.3326, 0.0011], ["Ga", 0.8332, 0.6652, 0.9984], ["Ga", 0.8252, 0.1569, 0.0024], ["N", 0.1733, 0.6658, 0.0145], ["N", 0.3328, 0.9977, 0.0152], ["N", 0.1682, 0.1685, 0.0144], ["N", 0.3309, 0.4939, 0.0129], ["N", 0.5015, 0.8344, 0.0142], ["N", 0.5037, 0.3382, 0.0155], ["N", 0.6683, 0.6685, 0.0138], ["N", 0.8391, 0.9969, 0.0134], ["N", 0.6629, 0.1646, 0.0149], ["N", 0.8332, 0.5005, 0.0147], ["N", 0.9993, 0.8296, 0.0138], ["N", 0.9962, 0.3294, 0.0138], ["Ga", 0.1685, 0.6671, 0.0577], ["Ga", 0.3337, 0.9994, 0.0579], ["Ga", 0.1663, 0.1672, 0.0575], ["Ga", 0.3329, 0.4987, 0.0568], ["Ga", 0.5001, 0.8337, 0.0572], ["Ga", 0.5009, 0.335, 0.058], ["Ga", 0.6672, 0.6671, 0.057], ["Ga", 0.8344, 0.9987, 0.0572], ["Ga", 0.6655, 0.1664, 0.0578], ["Ga", 0.8328, 0.5005, 0.0577], ["Ga", 0.9992, 0.8326, 0.0571], ["Ga", 1.0, 0.3327, 0.0574], ["N", 0.0, 0.5, 0.0717], ["N", 0.1667, 0.8333, 0.0717], ["N", 0.0, 0.0, 0.0717], ["N", 0.1667, 0.3333, 0.0717], ["N", 0.3333, 0.6667, 0.0717], ["N", 0.3333, 0.1667, 0.0717], ["N", 0.5, 0.5, 0.0717], ["N", 0.6667, 0.8333, 0.0717], ["N", 0.5, 0.0, 0.0717], ["N", 0.6667, 0.3333, 0.0717], ["N", 0.8333, 0.6667, 0.0717], ["N", 0.8333, 0.1667, 0.0717], ["Ga", 0.0, 0.5, 0.1151], ["Ga", 0.1667, 0.8333, 0.1151], ["Ga", 0.0, 0.0, 0.1151], ["Ga", 0.1667, 0.3333, 0.1151], ["Ga", 0.3333, 0.6667, 0.1151], ["Ga", 0.3333, 0.1667, 0.1151], ["Ga", 0.5, 0.5, 0.1151], ["Ga", 0.6667, 0.8333, 0.1151], ["Ga", 0.5, 0.0, 0.1151], ["Ga", 0.6667, 0.3333, 0.1151], ["Ga", 0.8333, 0.6667, 0.1151], ["Ga", 0.8333, 0.1667, 0.1151], ["N", 0.1667, 0.6667, 0.1293], ["N", 0.3333, 1.0, 0.1293], ["N", 0.1667, 0.1667, 0.1293], ["N", 0.3333, 0.5, 0.1293], ["N", 0.5, 0.8333, 0.1293], ["N", 0.5, 0.3333, 0.1293], ["N", 0.6667, 0.6667, 0.1293], ["N", 0.8333, 1.0, 0.1293], ["N", 0.6667, 0.1667, 0.1293], ["N", 0.8333, 0.5, 0.1293], ["N", 0.0, 0.8333, 0.1293], ["N", 1.0, 0.3333, 0.1293], ["Ga", 0.1667, 0.6667, 0.1727], ["Ga", 0.3333, 1.0, 0.1727], ["Ga", 0.1667, 0.1667, 0.1727], ["Ga", 0.3333, 0.5, 0.1727], ["Ga", 0.5, 0.8333, 0.1727], ["Ga", 0.5, 0.3333, 0.1727], ["Ga", 0.6667, 0.6667, 0.1727], ["Ga", 0.8333, 1.0, 0.1727], ["Ga", 0.6667, 0.1667, 0.1727], ["Ga", 0.8333, 0.5, 0.1727], ["Ga", 0.0, 0.8333, 0.1727], ["Ga", 1.0, 0.3333, 0.1727], ["N", 0.0, 0.5, 0.1868], ["N", 0.1667, 0.8333, 0.1868], ["N", 0.0, 0.0, 0.1868], ["N", 0.1667, 0.3333, 0.1868], ["N", 0.3333, 0.6667, 0.1868], ["N", 0.3333, 0.1667, 0.1868], ["N", 0.5, 0.5, 0.1868], ["N", 0.6667, 0.8333, 0.1868], ["N", 0.5, 0.0, 0.1868], ["N", 0.6667, 0.3333, 0.1868], ["N", 0.8333, 0.6667, 0.1868], ["N", 0.8333, 0.1667, 0.1868], ["Ga", 0.0, 0.5, 0.2302], ["Ga", 0.1667, 0.8333, 0.2302], ["Ga", 0.0, 0.0, 0.2302], ["Ga", 0.1667, 0.3333, 0.2302], ["Ga", 0.3333, 0.6667, 0.2302], ["Ga", 0.3333, 0.1667, 0.2302], ["Ga", 0.5, 0.5, 0.2302], ["Ga", 0.6667, 0.8333, 0.2302], ["Ga", 0.5, 0.0, 0.2302], ["Ga", 0.6667, 0.3333, 0.2302], ["Ga", 0.8333, 0.6667, 0.2302], ["Ga", 0.8333, 0.1667, 0.2302], ["N", 0.1667, 0.6667, 0.2444], ["N", 0.3333, 1.0, 0.2444], ["N", 0.1667, 0.1667, 0.2444], ["N", 0.3333, 0.5, 0.2444], ["N", 0.5, 0.8333, 0.2444], ["N", 0.5, 0.3333, 0.2444], ["N", 0.6667, 0.6667, 0.2444], ["N", 0.8333, 1.0, 0.2444], ["N", 0.6667, 0.1667, 0.2444], ["N", 0.8333, 0.5, 0.2444], ["N", 0.0, 0.8333, 0.2444], ["N", 1.0, 0.3333, 0.2444], ["H", 0.3333, 1.0, 0.267], ["H", 0.1667, 0.1667, 0.267], ["H", 0.3333, 0.5, 0.267], ["H", 0.5, 0.8333, 0.267], ["H", 0.6667, 0.6667, 0.267], ["H", 0.6667, 0.1667, 0.267], ["H", 0.8333, 0.5, 0.267], ["H", 0.0, 0.8333, 0.267], ["H", 1.0, 0.3333, 0.267], ["O", 0.6739, 0.3473, 0.662], ["O", 0.788, 0.3718, 0.7646], ["O", 0.4944, 0.8365, 0.7067], ["Ti", 0.4986, 0.6756, 0.6832], ["O", 0.1661, 0.813, 0.9611], ["O", 0.8409, 0.7003, 0.8646], ["Ti", 0.9666, 0.0246, 0.7015], ["Ti", 0.6669, 0.4864, 0.9395], ["O", 0.8666, 0.3589, 0.7069], ["Ti", 0.3664, 0.8594, 0.6831], ["O", 0.5561, 0.4315, 0.772], ["O", 0.336, 0.4342, 0.8472], ["Ti", 0.9584, 0.3224, 0.9497], ["Ti", 0.9427, 0.7411, 0.748], ["O", 0.6528, 0.8479, 0.9588], ["O", 0.5365, 0.1796, 0.7891], ["O", 0.1621, 0.1587, 0.7069], ["Ti", 0.0568, 0.4609, 0.8422], ["Ti", 0.4339, 0.0544, 0.7593], ["Ti", 0.9203, 0.1317, 0.8323], ["O", 0.2541, 0.4388, 0.7141], ["O", 0.9836, 0.686, 0.7841], ["O", 0.9668, 0.6314, 0.7152], ["Ca", 0.4254, 0.73, 0.796], ["O", 0.302, 0.0231, 0.9182], ["Ti", 0.8608, 0.7174, 0.9042], ["O", 0.0614, 0.736, 0.9076], ["O", 0.128, 0.4645, 0.8755], ["O", 0.9739, 0.9963, 0.6632], ["O", 0.6854, 0.6934, 0.9131], ["O", 0.7846, 0.9305, 0.7172], ["Ti", 0.2604, 0.3551, 0.8113], ["O", 0.9792, 0.4717, 0.6612], ["Ti", 0.9225, 0.7063, 0.8193], ["O", 0.3483, 0.6967, 0.6629], ["O", 0.6458, 0.8327, 0.7714], ["O", 0.2409, 0.2055, 0.8839], ["O", 0.7668, 0.4892, 0.8215], ["O", 0.9624, 0.1998, 0.7134], ["O", 0.1905, 0.83, 0.6587], ["O", 0.6426, 0.7891, 0.6616], ["O", 0.8102, 0.1497, 0.9608], ["O", 0.5075, 0.0131, 0.9586], ["O", 0.9839, 0.9086, 0.9086], ["Ti", 0.8041, 0.8942, 0.7933], ["Ti", 0.4652, 0.1585, 0.9346], ["Ti", 0.2786, 0.315, 0.689], ["O", 0.0341, 0.3688, 0.7608], ["O", 0.4892, 0.1334, 0.7204], ["O", 0.4499, 0.906, 0.7638], ["Ti", 0.9702, 0.302, 0.6801], ["O", 0.9597, 0.0838, 0.7961], ["Ca", 0.1924, 0.654, 0.9322], ["O", 0.9304, 0.3205, 0.9109], ["O", 0.3678, 0.6563, 0.9587], ["O", 0.007, 0.4964, 0.9618], ["O", 0.2346, 0.6003, 0.8282], ["O", 0.7811, 0.5151, 0.9056], ["O", 0.0691, 0.01, 0.9597], ["O", 0.479, 0.0137, 0.6621], ["Ti", 0.6365, 0.9886, 0.9329], ["Ti", 0.1255, 0.0427, 0.7864], ["O", 0.533, 0.5308, 0.9585], ["O", 0.4499, 0.5045, 0.6635], ["Ti", 0.7234, 0.4724, 0.8629], ["O", 0.4338, 0.346, 0.7141], ["O", 0.3751, 0.178, 0.9644], ["O", 0.7773, 0.0474, 0.8995], ["O", 0.3692, 0.2174, 0.6645], ["Ca", 0.6956, 0.8375, 0.8701], ["O", 0.5416, 0.6315, 0.7203], ["Ti", 0.6603, 0.3658, 0.7893], ["O", 0.8363, 0.17, 0.6597], ["Ti", 0.159, 0.0595, 0.8536], ["O", 0.2256, 0.9423, 0.8625], ["O", 0.6798, 0.4405, 0.71], ["O", 0.2422, 0.1722, 0.8219], ["O", 0.7659, 0.6547, 0.7466], ["O", 0.555, 0.4492, 0.8621], ["O", 0.1105, 0.3045, 0.957], ["Ti", 0.1938, 0.3742, 0.7512], ["O", 0.6894, 0.2994, 0.8682], ["O", 0.0103, 0.8813, 0.7135], ["O", 0.4954, 0.3328, 0.9154], ["O", 0.3152, 0.492, 0.7809], ["O", 0.9924, 0.0679, 0.8606], ["Ti", 0.5199, 0.679, 0.9346], ["O", 0.6598, 0.3415, 0.9599], ["Ti", 0.1525, 0.7612, 0.8721], ["Ti", 0.8621, 0.2806, 0.7429], ["O", 0.2868, 0.73, 0.8846], ["O", 0.2007, 0.2328, 0.7718], ["O", 0.5328, 0.8286, 0.9117], ["O", 0.618, 0.1374, 0.9135], ["O", 0.9613, 0.9089, 0.7666], ["Ti", 0.0741, 0.787, 0.6917], ["O", 0.1418, 0.3242, 0.6615], ["O", 0.2376, 0.8408, 0.7117], ["O", 0.7522, 0.9684, 0.8272], ["O", 0.8854, 0.6576, 0.6632], ["O", 0.8805, 0.2616, 0.8503], ["Ti", 0.637, 0.9187, 0.7363], ["O", 0.8187, 0.6393, 0.9576], ["O", 0.4949, 0.7285, 0.8455], ["O", 0.3978, 0.5389, 0.9016], ["O", 0.7182, 0.1014, 0.7469], ["O", 0.2512, 0.007, 0.7696], ["O", 0.0512, 0.9106, 0.8216], ["Ca", 0.0253, 0.1294, 0.912], ["Ti", 0.4007, 0.3813, 0.8862], ["Ti", 0.1311, 0.9193, 0.9349], ["O", 0.0189, 0.6232, 0.8462], ["Ti", 0.3387, 0.6078, 0.8625], ["O", 0.0887, 0.3241, 0.8202], ["Ti", 0.8361, 0.4914, 0.6845], ["Ti", 0.7745, 0.2142, 0.8878], ["O", 0.7768, 0.7367, 0.8108], ["Ti", 0.5195, 0.2638, 0.6928], ["Ti", 0.5889, 0.5088, 0.7345]]}, "definitions": "The barrier for holes is the channel's valence edge less the insulator's, and that for electrons is the insulator's conduction edge less the channel's. By our own rule, the glass's valence edge passes over one filled level for every 20 anions, which in oxides usually puts it 0.2 to 0.7 eV under the highest, and with nitrogen can put it further. Its conduction edge passes over up to as many empty levels that are spread over fewer than ten atoms.", "run_times": ["r²SCAN and HSE06 on the channel's crystal (4 atoms): 11 s on 16 vCPUs (Intel Xeon).", "melt, quench and vibrations of the glass with PET-MAD, 6 runs (107 atoms): 1,808 to 2,379 s each on 4 vCPUs (AMD EPYC).", "r²SCAN relaxation of the glass in the DFT code, 6 runs (107 atoms): 238 to 727 s each on 16 vCPUs (Intel Xeon).", "levels of the glass in the DFT code, once with HSE06 and twice with dielectric-dependent PBE0, 6 runs (107 atoms): 481 to 1,075 s each on 16 vCPUs (Intel Xeon).", "melt and quench of the insulator on the channel with PET-MAD, 10 runs (287 atoms): 1,204 to 1,695 s each on 16 vCPUs (AMD EPYC).", "r²SCAN relaxation of the stack in the DFT code, 10 runs (377 atoms): 394 to 1,107 s each on 16 vCPUs (Intel Xeon)."]}